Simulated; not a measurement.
{"formula": "Ba4YCo3O12", "space_group": "Cm", "property": "magnetic ground state among collinear orders", "method": {"name": "r²SCAN+U (U = 2.3 eV on Co)", "program": "dft", "known_error": "On oxides and halides with a U in our tests, it told rightly whether a magnet has a net moment or is an antiferromagnet in 158 of 184, missed measured ordered moments by 0.3 μB on average, and gave an order to 10 of 11 that really have none. Its competing phases and elements may have used one too. Put on one zero, their energies agreed within 0.13 meV per atom in nine of ten, but about one magnetic run in fifty ended in another state."}, "notes": ["The moments are spins alone, and a site's is that within a sphere whose radius is about 0.4 of its atom's shortest bond.", "A label such as Co2 counts that element's sites, in the structure's order.", "In our tests on oxides, the gap in r²SCAN with a U missed measured ones by 0.5 eV on average, and was about as often too wide as too narrow.", "With a U, an order of the d orbitals can distort a crystal far more than it really does."], "caution": "Some of these results are doubtful; see the notes after them.", "structure": {"cell": {"a": 9.969, "b": 5.758, "c": 10.035, "beta": 109.79}, "sites": [["Ba", "2a", 0, 0, 0], ["Ba", "2a", 0.1554, 0, 0.4587], ["Ba", "2a", 0.4137, 0, 0.2347], ["Ba", "2a", 0.5704, 0, 0.7125], ["Y", "2a", 0.2857, 0, 0.8535], ["Co", "2a", 0.6985, 0, 0.0882], ["Co", "2a", 0.7864, 0, 0.349], ["Co", "2a", 0.8696, 0, 0.6114], ["O", "2a", 0.054, 0, 0.7123], ["O", "2a", 0.5067, 0, 0.9852], ["O", "2a", 0.6845, 0, 0.4791], ["O", "2a", 0.8906, 0, 0.2228], ["O", "4b", 0.1727, 0.2833, 0.2257], ["O", "4b", 0.2375, 0.2678, 0.9823], ["O", "4b", 0.3258, 0.2677, 0.7125], ["O", "4b", 0.3982, 0.2831, 0.4755]], "relaxed_in": "r²SCAN+U (U = 2.3 eV on Co)", "starting_structure": "a guess, made by putting other elements into another crystal's structure, and relaxing or resizing it with learned potentials"}, "values": {"magnetic_order": "ferromagnetic", "kind_of_order_is_decided_in_this_method": true, "net_moment_μB_per_formula_unit": 4.0, "magnetisation_T": 0.17, "site_moments_μB": {"Co2": 0.92, "Co1": 0.98, "Co3": 1.51, "O1": 0.16, "O4": -0.08, "O7": 0.04}, "list_of_orders": [{"order": "parallel spins", "energy_meV_per_magnetic_atom": 0}, {"order": "spins opposed in none of the Co–Co pairs at 2.47 Å, 1/3 at 5.59 Å and half at 6.25 Å", "energy_meV_per_magnetic_atom": 3.6}, {"order": "spins opposed in none of the Co–Co pairs at 2.47 Å, 2/3 at 5.59 Å and 3/4 at 6.25 Å", "energy_meV_per_magnetic_atom": 5.7}, {"order": "spins opposed in none of the Co–Co pairs at 2.47 Å, 1/3 at 5.59 Å and 3/4 at 6.25 Å", "energy_meV_per_magnetic_atom": 6.1}, {"order": "spins opposed in all of the Co–Co pairs at 2.47 Å, none at 5.59 Å and all at 6.25 Å", "energy_meV_per_magnetic_atom": 20}]}, "ground_state": {"method": "r²SCAN+U", "program": "dft", "energy_above_hull_meV_per_atom": 19}, "notes_on_the_results": {"notes": ["By their coarse meshes of k-points, the list's energies can be several meV off.", "The crystal's relaxation began in space group C2/m with 20 atoms in the primitive cell, and didn't keep that symmetry.", "This is the lowest state found from 21 collinear starts. The list's distances and energies, per Co, are from rougher runs with fewer k-points, on the structure to which parallel spins first relaxed. With the two compared states relaxed and with the full k-points, the best other state (spins opposed in half of the pairs at 2.47 Å, all at 5.59 Å and half at 6.25 Å) lies 1.1 meV per Co higher. The list leaves out further states, from +6.3 up.", "Parallel spins gain 16.0 meV per Co by a distortion that changes the crystal's symmetry, to which an opposed order led, and the comparison allows for that.", "The electrons with a U may settle in several states, and this is the lowest that a search found in this cell. The orbitals with a U have less symmetry than the starting structure, and the atoms were free to follow."]}}